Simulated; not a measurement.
{"material": "amorphous SiO₂/largely crystalline HfO₂ with an oxide layer of 50% Ca and 50% Na", "family": "dipole layers between amorphous silica and largely crystalline hafnia", "design": {"dopant": "Na", "codopant": "Ca", "share": 50}, "added_cations_1e14_per_cm2": {"Ca": 3.63, "Na": 3.63}, "method": "Learned potentials made this structure. NEP89 quenched the two films, and PET-MAD relaxed them, and then, with every mass set to 25 u, melted the middle of the stack at 5000 K, held it at 3200 K for 4.5 ps, cooled it to 1400 K in 9 ps and then to 100 K, and relaxed it. r²SCAN at 500 eV (PAW, Γ point, dipole correction) then relaxed it for up to 12 steps, towards 0.12 eV/Å. Atoms tagged 0 stayed where the potentials put them, and those tagged 2 moved as one body. The undoped stacks' and crystalline oxides' values were calculated beforehand in the DFT code, with the same PAW files. A threshold shift is the vacuum step of a blank, which is the same stack with a layer of HfO₂, less this stack's.", "check_against_measurements": "This method missed its check: for six elements, differences between mean shifts were 0.32 V off, where 0.25 was allowed and predicting no change gives 0.44. That supports a large change's direction, and not its size. The other quantities are unchecked. No measured shift was compared for Ca. No measured shift was compared for Na.", "limits": "There is no silicon channel, gate metal or fixed charge, and the layer was put at the interface by hand. The potentials have no explicit long-range electrostatics. PET-MAD's energies favour large dipoles more than r²SCAN's do, so it probably exaggerates differences between layers. The slab's free faces can set its gap. The melt's height is fixed by an assumed volume for each oxide, which the added thickness mostly repeats.", "note": "This is one small glass. Its step scatters from glass to glass by 0.6 to 1.2 V, depending on the layer, so only the mean of many is a prediction. A state's shares are as the DFT code divides it among the atoms, and another division would give other shares.", "zero_of_the_shifts": "The blank only adds HfO₂ to HfO₂, which should shift nothing, yet its vacuum step lies 0.26 ± 0.05 V from that of the stack with no layer, for an unknown cause. So the zero of these shifts is unsure by about that much, and those from the blank were mostly more negative than the measured ones.", "threshold_shift_of_all_cells_V": {"mean": -1.185, "standard_error": 0.087, "cells": 128, "mean_from_the_stack_with_no_layer": -0.92}, "r2SCAN": {"vacuum_step_hafnia_less_silica_eV": 0.712, "slab_gap_eV": 3.189, "highest_filled_state_shares": {"Si": 0.0, "O": 0.95, "Hf": 0.05, "Na": 0.0, "Ca": 0.0}, "lowest_empty_state_shares": {"Si": 0.16, "O": 0.62, "Hf": 0.01, "Na": 0.14, "Ca": 0.07}, "threshold_shift_V": -2.108, "largest_force_left_eV_per_angstrom": 0.1, "dopants": {"Ca": {"effective_coordination_number": 4.43, "oxygen_bond_angstrom": 2.293, "share_of_its_oxygens_on_Si": 0.43, "share_of_its_oxygens_on_Hf": 0.71}, "Na": {"effective_coordination_number": 2.88, "oxygen_bond_angstrom": 2.321, "share_of_its_oxygens_on_Si": 0.3, "share_of_its_oxygens_on_Hf": 0.7}}, "Si_O_Si_bridges": 45, "oxygens_on_one_Si": 6, "O_O_bonds": 0}, "structure_from_the_learned_potentials": {"cell_angstrom": [10.5, 10.5, 28.0], "elements": "Si O O Si O O O O O O O O O O Si O O O O Si O Si O Si O O O Si O O Si O Si Si O O O O O Si O O Si Si Si Si Si O O O O O O Si Si O O O Si Si Si Si O O O O O O Si Si O O O O Hf O O Hf Hf O O Hf O O O O O Hf Hf O O Hf Hf O O Hf O O O O O Hf O O O Hf Hf Hf O O Hf O O O Hf O O O O O O O O Hf O Hf Hf Hf Hf O O O O O O O O Hf Hf Hf Hf O O O Na Na O Ca Na Na Ca O O O O Ca O Ca", "tags": "10011111001101001000000010101101100110010001010000011001001111001111100122122122222111111222112121112121222112121222112211221121211122121222111111111111111111", "positions_angstrom": [[5.944, 5.464, 9.792], [6.033, 1.217, 6.234], [3.886, 8.082, 8.55], [7.966, 5.169, 11.955], [3.338, 2.788, 12.509], [1.325, 6.438, 11.737], [1.23, 1.19, 11.822], [6.086, 3.822, 10.038], [4.447, 2.524, 7.961], [1.002, 2.716, 5.198], [8.129, 3.573, 11.63], [9.192, 0.415, 12.146], [8.086, 0.843, 7.92], [1.399, 7.91, 9.622], [3.244, 1.565, 8.491], [6.092, 9.52, 7.767], [1.11, 3.789, 11.504], [9.304, 9.105, 7.969], [6.905, 5.936, 5.963], [1.547, 9.244, 5.801], [5.449, 5.414, 8.213], [9.769, 4.477, 8.43], [0.288, 3.91, 7.33], [2.596, 6.413, 5.924], [7.242, 1.552, 10.402], [10.462, 9.365, 5.522], [7.973, 9.729, 10.211], [6.982, 0.121, 6.937], [5.226, 6.765, 15.136], [7.383, 5.877, 10.543], [2.14, 1.703, 5.812], [9.555, 5.559, 12.13], [5.773, 8.174, 14.422], [4.805, 9.402, 8.738], [7.857, 9.764, 5.868], [8.728, 3.372, 9.078], [3.125, 8.276, 11.592], [8.753, 5.523, 7.74], [1.642, 5.239, 5.326], [2.169, 2.506, 11.477], [5.622, 3.816, 6.062], [9.032, 7.354, 5.906], [8.516, 5.862, 6.176], [7.687, 0.318, 11.433], [4.952, 2.414, 6.41], [0.092, 0.15, 11.345], [9.152, 8.893, 6.334], [4.192, 6.049, 5.905], [2.104, 0.169, 5.26], [2.278, 7.878, 5.219], [9.487, 4.816, 5.315], [2.842, 2.055, 9.998], [10.238, 0.34, 9.747], [5.515, 5.344, 6.578], [2.284, 7.912, 8.302], [5.206, 9.196, 10.326], [2.138, 6.531, 7.479], [2.01, 1.713, 7.448], [8.887, 10.297, 8.963], [1.604, 7.949, 11.206], [0.372, 5.208, 11.219], [7.579, 3.102, 10.192], [3.814, 0.082, 8.328], [1.738, 9.137, 7.405], [0.051, 5.219, 9.642], [6.597, 0.331, 12.564], [7.071, 5.319, 13.256], [5.343, 8.007, 12.796], [4.714, 7.963, 11.334], [0.465, 4.179, 5.74], [3.65, 2.209, 5.463], [4.913, 6.458, 10.626], [7.375, 10.033, 22.736], [2.127, 3.022, 22.753], [7.747, 8.34, 18.65], [2.127, 10.027, 22.741], [4.57, 6.519, 22.802], [2.441, 8.231, 18.709], [5.999, 3.022, 21.262], [9.814, 3.026, 22.799], [7.374, 3.03, 22.729], [0.754, 10.028, 21.27], [9.816, 6.529, 22.793], [9.131, 1.369, 17.081], [9.114, 8.423, 17.014], [6.264, 10.036, 19.113], [3.541, 3.021, 18.763], [5.03, 9.932, 17.426], [7.628, 4.78, 18.635], [2.126, 6.529, 22.752], [4.57, 3.017, 22.797], [0.756, 3.028, 21.278], [2.427, 4.766, 18.61], [8.78, 3.029, 19.026], [10.139, 4.777, 20.984], [5.013, 6.527, 17.412], [2.163, 8.275, 20.79], [1.057, 10.056, 19.051], [3.584, 10.006, 18.895], [6.337, 8.228, 17.239], [7.411, 8.276, 20.785], [10.296, 6.57, 17.328], [10.138, 8.278, 20.978], [1.028, 6.455, 19.123], [2.166, 4.78, 20.797], [8.669, 8.277, 22.367], [3.419, 1.27, 22.375], [7.675, 1.253, 18.621], [5.33, 2.92, 15.19], [7.413, 4.785, 20.78], [2.498, 1.269, 18.665], [4.57, 10.02, 22.8], [3.798, 8.245, 17.119], [9.816, 10.027, 22.792], [8.666, 1.277, 22.364], [7.41, 1.278, 20.778], [1.139, 1.499, 17.194], [8.776, 6.542, 18.731], [10.138, 1.28, 20.98], [4.883, 1.27, 20.978], [3.85, 1.184, 16.991], [6.243, 6.452, 19.126], [4.888, 4.773, 20.987], [3.418, 8.269, 22.375], [6.254, 3.032, 18.936], [5.009, 3.01, 17.204], [8.666, 4.777, 22.367], [10.373, 10.116, 17.311], [6.0, 10.023, 21.267], [1.023, 3.1, 19.193], [0.494, 10.012, 15.394], [6.39, 1.083, 17.032], [2.163, 1.282, 20.79], [4.886, 8.271, 20.984], [3.854, 4.781, 16.962], [7.376, 6.528, 22.746], [5.103, 9.534, 15.084], [0.757, 6.528, 21.275], [6.005, 6.523, 21.272], [3.422, 4.77, 22.38], [10.228, 3.051, 17.641], [3.56, 6.472, 18.884], [1.132, 8.157, 17.217], [9.025, 4.653, 17.031], [5.026, 1.678, 11.405], [0.736, 4.924, 14.695], [0.598, 9.116, 11.772], [6.311, 0.965, 14.735], [2.192, 1.128, 15.248], [2.405, 8.564, 15.41], [4.963, 4.676, 14.038], [6.398, 4.938, 17.009], [8.81, 10.078, 18.874], [7.379, 8.172, 14.462], [1.054, 4.721, 17.07], [9.53, 8.616, 14.541], [10.021, 6.574, 15.293], [7.751, 6.01, 15.352]]}, "structure_after_r2SCAN": {"cell_angstrom": [10.5, 10.5, 28.0], "elements": "Si O O Si O O O O O O O O O O Si O O O O Si O Si O Si O O O Si O O Si O Si Si O O O O O Si O O Si Si Si Si Si O O O O O O Si Si O O O Si Si Si Si O O O O O O Si Si O O O O Hf O O Hf Hf O O Hf O O O O O Hf Hf O O Hf Hf O O Hf O O O O O Hf O O O Hf Hf Hf O O Hf O O O Hf O O O O O O O O Hf O Hf Hf Hf Hf O O O O O O O O Hf Hf Hf Hf O O O Na Na O Ca Na Na Ca O O O O Ca O Ca", "tags": "10011111001101001000000010101101100110010001010000011001001111001111100122122122222111111222112121112121222112121222112211221121211122121222111111111111111111", "positions_angstrom": [[5.967, 5.446, 9.774], [6.033, 1.217, 6.234], [3.886, 8.082, 8.55], [8.047, 5.21, 11.8], [3.193, 2.673, 12.624], [1.435, 6.412, 11.682], [1.163, 1.182, 11.777], [6.126, 3.81, 10.046], [4.447, 2.524, 7.961], [1.002, 2.716, 5.198], [8.289, 3.613, 11.503], [9.155, 0.332, 12.12], [8.086, 0.843, 7.92], [1.428, 7.935, 9.63], [3.244, 1.565, 8.491], [6.092, 9.52, 7.767], [1.124, 3.801, 11.493], [9.304, 9.105, 7.969], [6.905, 5.936, 5.963], [1.547, 9.244, 5.801], [5.449, 5.414, 8.213], [9.769, 4.477, 8.43], [0.288, 3.91, 7.33], [2.596, 6.413, 5.924], [7.308, 1.542, 10.378], [10.462, 9.365, 5.522], [7.96, 9.676, 10.142], [6.982, 0.121, 6.937], [5.733, 6.778, 14.885], [7.435, 5.893, 10.397], [2.14, 1.703, 5.812], [9.597, 5.683, 11.989], [6.279, 8.154, 14.156], [4.805, 9.402, 8.738], [7.857, 9.764, 5.868], [8.736, 3.338, 8.987], [3.201, 8.264, 11.611], [8.753, 5.523, 7.74], [1.642, 5.239, 5.326], [2.126, 2.469, 11.473], [5.622, 3.816, 6.062], [9.032, 7.354, 5.906], [8.516, 5.862, 6.176], [7.665, 0.246, 11.353], [4.952, 2.414, 6.41], [0.069, 0.106, 11.338], [9.152, 8.893, 6.334], [4.192, 6.049, 5.905], [2.104, 0.169, 5.26], [2.278, 7.878, 5.219], [9.487, 4.816, 5.315], [2.818, 2.072, 9.989], [10.23, 0.313, 9.739], [5.515, 5.344, 6.578], [2.284, 7.912, 8.302], [5.242, 9.18, 10.284], [2.138, 6.531, 7.479], [2.01, 1.713, 7.448], [8.887, 10.295, 8.949], [1.681, 7.943, 11.208], [0.426, 5.228, 11.175], [7.624, 3.083, 10.143], [3.814, 0.082, 8.328], [1.738, 9.137, 7.405], [0.103, 5.212, 9.596], [6.55, 0.233, 12.434], [7.172, 5.31, 13.092], [5.543, 8.003, 12.656], [4.79, 7.943, 11.283], [0.465, 4.179, 5.74], [3.65, 2.209, 5.463], [4.929, 6.432, 10.585], [7.973, 9.89, 22.251], [2.725, 2.878, 22.268], [8.351, 8.212, 18.18], [2.726, 9.883, 22.256], [5.169, 6.376, 22.317], [2.986, 8.108, 18.234], [6.598, 2.879, 20.777], [10.413, 2.882, 22.314], [7.973, 2.886, 22.244], [1.353, 9.884, 20.784], [10.414, 6.386, 22.308], [9.644, 1.244, 16.534], [9.669, 8.281, 16.482], [6.888, 9.895, 18.653], [4.119, 2.896, 18.286], [5.578, 9.814, 17.03], [8.204, 4.634, 18.155], [2.725, 6.386, 22.267], [5.169, 2.873, 22.312], [1.355, 2.885, 20.793], [2.995, 4.624, 18.126], [9.382, 2.885, 18.549], [10.738, 4.633, 20.499], [5.587, 6.423, 17.027], [2.761, 8.131, 20.305], [1.632, 9.914, 18.542], [4.147, 9.887, 18.489], [6.922, 8.095, 16.813], [8.01, 8.133, 20.3], [10.889, 6.431, 16.832], [10.736, 8.135, 20.493], [1.604, 6.317, 18.613], [2.764, 4.636, 20.312], [9.268, 8.134, 21.882], [4.017, 1.126, 21.89], [8.284, 1.121, 18.184], [5.859, 2.681, 14.771], [8.011, 4.641, 20.295], [3.036, 1.129, 18.192], [5.168, 9.876, 22.315], [4.362, 8.135, 16.718], [10.414, 9.884, 22.307], [9.264, 1.134, 21.878], [8.008, 1.134, 20.293], [1.676, 1.347, 16.693], [9.36, 6.402, 18.208], [10.737, 1.137, 20.494], [5.482, 1.127, 20.493], [4.375, 1.036, 16.563], [6.849, 6.3, 18.663], [5.487, 4.63, 20.502], [4.017, 8.126, 21.89], [6.848, 2.924, 18.494], [5.582, 2.794, 16.803], [9.265, 4.633, 21.882], [10.948, 9.989, 16.786], [6.599, 9.879, 20.782], [1.607, 2.95, 18.687], [1.017, 9.899, 14.865], [6.903, 1.026, 16.689], [2.761, 1.138, 20.305], [5.485, 8.127, 20.499], [4.416, 4.65, 16.421], [7.975, 6.385, 22.261], [5.726, 9.531, 14.85], [1.356, 6.384, 20.79], [6.604, 6.38, 20.787], [4.02, 4.627, 21.895], [10.789, 2.907, 17.139], [4.119, 6.318, 18.43], [1.698, 8.039, 16.7], [9.575, 4.497, 16.538], [5.146, 1.89, 11.883], [1.4, 4.692, 14.284], [0.629, 9.084, 11.755], [7.149, 0.884, 14.501], [2.761, 1.161, 14.701], [3.022, 8.568, 14.939], [5.291, 4.668, 14.209], [6.942, 4.806, 16.524], [9.426, 9.95, 18.359], [7.871, 8.107, 13.961], [1.624, 4.568, 16.577], [10.071, 8.422, 14.112], [10.612, 6.379, 14.806], [8.298, 5.945, 14.992]]}, "run_times": ["melt and quench of 2 cells with the learned potential PET-MAD, 64 runs (158 atoms): 2,185 to 5,118 s each on 4 vCPUs (AMD EPYC, Intel Xeon).", "r²SCAN relaxation, 128 runs (158 atoms): 114 to 1,376 s each on 16 vCPUs (AMD EPYC, Intel Xeon).", "HSE06 single point, 4 runs (158 atoms): 381 to 628 s each on 16 vCPUs (AMD EPYC)."]}